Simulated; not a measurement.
{"formula": "Cr5SnS8", "space_group": "Cm", "property": "relaxed structure and formation energy", "method": {"name": "r²SCAN", "program": "dft", "known_error": "On magnetic metals in our tests, it missed measured formation enthalpies by 0.08 eV per atom and volumes by 2% on average. Its competing phases and elements may have used any of our builds. Put on one zero, their energies agreed within 0.13 meV per atom in nine of ten, but about one magnetic run in fifty ended in another state."}, "notes": ["A learned potential took the relaxation's first steps, and DFT finished it. No distortion of lower symmetry was looked for, except any that an order of spins or orbitals brings, so the crystal may be unstable against one.", "The values with spin–orbit coupling rest on a further run, with no atom moved and the spins started along c. All the others leave it out.", "The hull is built from a list of measured and predicted phases of these elements, in the same method. Most of those were relaxed by a learned potential and then loosely by DFT, which in a few left the potential's cell as it was.", "In our tests the cohesive energies of 22 transition metals missed by 0.4 eV per atom on average, and a compound carries its elements' errors in proportion.", "The states at the Fermi level are averaged over about 0.1 eV.", "A label such as Cr1 counts that element's sites, in the structure's order.", "Our list of phases has no other structure of this formula, so none was compared.", "Without a U, r²SCAN can turn an insulating sulfide or selenide with moments into a metal, as r²SCAN did GaV₄S₈ in our tests, though most such metals had no gap in HSE06 either.", "r²SCAN can give a metal moments that are too large, or that the real one lacks, and can choose the wrong order.", "r²SCAN's large moments on Cr made several metals' volumes over 5% too large in our tests."], "caution": "Some of these results are doubtful; see the notes after them.", "structure": {"cell": {"a": 18.052, "b": 3.441, "c": 8.627, "beta": 103.57}, "sites": [["Cr", "2a", 0, 0, 0], ["Cr", "2a", 0.0446, 0, 0.3518], ["Cr", "2a", 0.3469, 0, 0.021], ["Cr", "2a", 0.635, 0, 0.6857], ["Cr", "2a", 0.6843, 0, 0.0437], ["Sn", "2a", 0.8113, 0, 0.5737], ["S", "2a", 0.1044, 0, 0.8625], ["S", "2a", 0.1701, 0, 0.5238], ["S", "2a", 0.2568, 0, 0.1879], ["S", "2a", 0.4308, 0, 0.8433], ["S", "2a", 0.5138, 0, 0.5101], ["S", "2a", 0.5788, 0, 0.1702], ["S", "2a", 0.7713, 0, 0.8582], ["S", "2a", 0.9175, 0, 0.1778]], "relaxed_in": "r²SCAN", "before_relaxation": {"source": "a calculated one from the Alexandria database", "space_group": "Cm", "cell": {"a": 18.207, "b": 3.446, "c": 8.619, "beta": 104.45}, "sites": [["Cr", "2a", 0, 0, 0], ["Cr", "2a", 0.0436, 0, 0.3623], ["Cr", "2a", 0.3428, 0, 0.0311], ["Cr", "2a", 0.635, 0, 0.6972], ["Cr", "2a", 0.6841, 0, 0.0577], ["Sn", "2a", 0.8078, 0, 0.576], ["S", "2a", 0.1044, 0, 0.8713], ["S", "2a", 0.1686, 0, 0.5348], ["S", "2a", 0.2574, 0, 0.2028], ["S", "2a", 0.4262, 0, 0.8528], ["S", "2a", 0.5137, 0, 0.5192], ["S", "2a", 0.578, 0, 0.1782], ["S", "2a", 0.7685, 0, 0.8678], ["S", "2a", 0.9189, 0, 0.1783]]}}, "values": {"formation_energy_eV_per_atom": -0.914, "energy_above_hull_meV_per_atom": 53, "cohesive_energy_eV_per_atom": 4.08, "band_gap_eV": 0.0, "states_at_fermi_level_per_eV_per_atom": 0.18, "unenhanced_sommerfeld_coefficient_mJ_per_K2_per_mol_of_atoms": 0.42, "density_g_per_cm3": 4.05, "volume_Å3_per_atom": 18.6, "magnetic_order": "antiferromagnetic", "kind_of_order_is_decided_in_this_method": false, "net_moment_μB_per_formula_unit": 0.0, "formation_energy_with_spin_orbit_eV_per_atom": -0.912, "band_gap_with_spin_orbit_eV": 0.0, "states_at_fermi_level_with_spin_orbit_per_eV_per_atom": 0.18, "dimensions_of_bonding": 3, "is_polar": true, "nearest_neighbours_Å": {"Cr–S": 2.34, "Sn–S": 2.72}, "neighbours": {"Cr1, Cr2, Cr4 and Cr5": "6 S at 2.34 to 2.56 Å and 1 Cr at 2.95 to 3.01 Å [CrS₆ octahedron, angles 83 to 99°]", "Cr3": "6 S at 2.37 to 2.43 Å [CrS₆ octahedron]", "Sn": "5 S (1 at 2.72, 2 at 3.02 and 2 at 3.27 Å) and 2 Sn at 3.44 Å [2 more S at 3.67 Å]", "S1 and S6": "5 Cr at 2.41 to 2.53 Å", "S2": "3 Cr (2 at 2.39 and 1 at 2.40 Å) and 2 Sn at 3.02 Å", "S3 and S5": "3 Cr at 2.34 to 2.41 Å", "S4": "3 Cr (2 at 2.36 and 1 at 2.40 Å) and 2 Sn at 3.27 Å", "S7": "4 Cr (2 at 2.43, 1 at 2.49 and 1 at 2.56 Å) and 1 Sn at 2.72 Å", "S8": "4 Cr (2 at 2.37, 1 at 2.38 and 1 at 2.43 Å)"}, "shortest_distances_of_other_pairs_Å": {"Cr–Sn": 3.54}, "lowest_mixture_of_other_formulas": [{"formula": "Cr2S3", "space_group": "R-3", "share_of_atoms": 0.893, "formation_energy_eV_per_atom": -1.044, "structure_is_from": "the Materials Project"}, {"formula": "SnS", "space_group": "Pnma", "share_of_atoms": 0.071, "formation_energy_eV_per_atom": -0.488, "structure_is_from": "the Materials Project"}, {"formula": "Sn", "share_of_atoms": 0.036}], "energy_above_that_mixture_meV_per_atom": 53}, "notes_on_the_results": {"notes": ["Through its 6 S, each Cr shares faces with 0 to 1 Cr and 0 to 1 Sn, edges with 4 to 6 Cr and 0 to 2 Sn, and corners with 4 to 6 Cr (Cr–S–Cr 128 to 133°) and 0 to 2 Sn. Through its 5 S, Sn shares a face with 1 Cr, edges with 3 Cr and 2 Sn, and corners with 7 Cr.", "The formation energy is relative to antiferromagnetic bcc Cr, grey Sn and orthorhombic S₈.", "The magnetic order is undecided, since the lowest states are too close to rank with confidence.", "Its Fermi level lies about 0.7 eV above a gap of about 0.4 eV, with 2 electrons between them for every 28 atoms."]}, "run_times": {"relaxation_and_ground_state": ["The learned potential PET-OMat, first guess at the structure, which DFT may not use (14 atoms): 7 s on 4 vCPUs (Intel Xeon).", "r²SCAN single point (14 atoms, 60 k-points, spin-polarised): 29 s on 4 vCPUs (AMD EPYC).", "r²SCAN single point, 49 runs: from 11 s (14 atoms, 192 k-points, light settings) to 1.7 min (56 atoms, 60 k-points, spin-polarised, light settings) on 16 vCPUs (AMD EPYC), summing to 24 min.", "r²SCAN relaxation, 5 runs (spin-polarised): from 46 s (14 atoms, 150 k-points, 7 steps) to 2.8 min (28 atoms, 90 k-points, 7 steps) on 16 vCPUs (AMD EPYC), summing to 8.1 min.", "r²SCAN single point with band energies (28 atoms, 240 k-points, bands at 131 k-points, spin-polarised): 3.2 min on 16 vCPUs (AMD EPYC).", "r²SCAN single point with density of states (28 atoms, 54 k-points, 432-point k-mesh for the density of states, spin-polarised): 1.7 min on 16 vCPUs (AMD EPYC).", "r²SCAN+SOC single point with density of states (28 atoms, 54 k-points, 432-point k-mesh for the density of states): 21 min on 16 vCPUs (AMD EPYC).", "Together these used 16 vCPU-hours."]}}